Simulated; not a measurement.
{"material": "amorphous Y₂O₃ on Si", "family": "amorphous insulators on silicon, germanium and other cubic channels", "design": {"channel": "Si", "host": "Y", "guest": null, "share": 0.3, "nitrogen": 0}, "what": "one periodic stack of partly crystallised Y₂O₃ and Si(001), with two interfaces", "formula": "Y44O82Si88", "method": "A stack is periodic, with two abrupt interfaces on Si(001), and has no native oxide, interlayer, hydrogen or fixed charge. The insulator has just enough extra anions to take the electrons of the faces' cut bonds. The insulator was melted and quenched between the faces by the learned potential PET-MAD, with every mass set to 25 u, under restraints that keep the channel whole, its back bonds free of anions, the anions apart and the film unpolarised. Then r²SCAN relaxed it for up to about eight steps at one k-point, with the channel's inner planes held, and lined up the two sides by the potentials at their atoms. The insulator's edges are medians over 6 cells of the glass alone, which PET-MAD quenched and r²SCAN relaxed. They are from PBE0 with 1/ε∞ of exact exchange, in one snapshot of PET-MAD's zero-point and 300 K vibrations. The channel's edges are HSE06's at r²SCAN's lattice, with the valence edge raised as spin–orbit coupling raises r²SCAN's. The code is our DFT code, but for the channel's lattice and spin–orbit shift and the glass's ε∞, which are VASP's.", "check_against_measurements": {"summary": "This method failed its check, against internal photoemission from one group on 12 channels and photoemission from seven groups on silicon. Between channels, a change in the insulator's conduction edge over the channel's valence edge was 0.68 eV off (root mean square), where 0.5 was allowed and predicting no change gives 0.70. A change of insulator was 0.69 eV off for electrons, against 0.64, and 0.87 for holes, against 0.92. Without silica, both were about twice as far off as predicting no change. Against internal photoemission, the conduction edges of insulators other than silica lay 0.5 eV too low on silicon, on average, and 0.5 eV too high on germanium. Barriers for holes were 0.7 eV too high on average, and Al₂O₃'s and HfO₂'s on silicon 0.9 to 2.3 eV too high. Nine of the alloy channels weren't compared, SiGe among them. The channel's gap, which the barrier for electrons subtracts, is unchecked, as are the density, the permittivity and the bonds.", "properties": {}}, "caveats": ["The potential feels no long-range field, and it sets where the ions near the interface end up, and so the interface's dipole. Melting eight pairs again in r²SCAN moved their mean barriers by up to 0.7 eV, and the standard errors leave that out.", "A stack has a gap if r²SCAN gives it over 0.3 eV at its one k-point. The others are averaged in, and the mean is unsound if they are the majority.", "By our own rule, a cell is partly crystallised if its cations' strongest Bragg peak is over half a perfect crystal's. Glassy ones have 0.15 to 0.4 of it, and some lie between.", "The hybrid's gaps of these glasses can miss those of real films by about 2 eV either way. Silica's is 9.9 eV against a measured 8.9 (Afanas'ev and Stesmans, 2000)."], "against_photoemission": "In this design's mean, the insulator's conduction edge over the channel's valence edge is 0.16 eV below the median of 2 series of measurements (whose values span 0.4 eV), and the barrier for holes is 0.18 eV below the median of 2 series of measurements (whose values span 0.8 eV).", "this_stack": {"electron_barrier_ev": 1.642, "hole_barrier_ev": 2.703, "r2scan_gap_at_one_k_point_ev": 1.242}, "mean_of_all_stacks": {"electron_barrier_ev": 1.638, "hole_barrier_ev": 2.708, "percent_with_a_gap": 100.0}, "partly_crystallised": true, "strongest_bragg_peak_of_the_cations": 0.661, "mean_atom_of_the_channel_faces": {"bonds_to_insulator_anions": 2.0, "bonds_to_insulator_cations": 0.0, "bonds_along_the_face": 0.0, "share_with_under_four_bonds": 0.0}, "largest_force_left_ev_angstrom": 0.063, "quench_ps": 14.1, "structure_from_learned_potential": {"lattice_angstrom": [[10.88, 0.0, 0.0], [0.0, 10.88, 0.0], [0.0, 0.0, 30.851]], "sites_fractional": [["Si", 0.9803, 0.9877, 0.4412], ["Si", 0.2714, 0.2774, 0.4397], ["Si", 0.0159, 0.5257, 0.4411], ["Si", 0.2326, 0.7267, 0.4454], ["Si", 0.5204, 0.0171, 0.443], ["Si", 0.7289, 0.225, 0.4405], ["Si", 0.4793, 0.4862, 0.4412], ["Si", 0.7767, 0.7748, 0.4377], ["Si", 0.1238, 0.3802, 0.3968], ["Si", 0.3755, 0.1247, 0.3993], ["Si", 0.1279, 0.875, 0.4008], ["Si", 0.3718, 0.626, 0.3975], ["Si", 0.625, 0.3763, 0.3989], ["Si", 0.8735, 0.1248, 0.3956], ["Si", 0.627, 0.8792, 0.3966], ["Si", 0.8799, 0.63, 0.3952], ["Si", 0.0001, 0.2519, 0.353], ["Si", 0.2506, 0.9994, 0.3549], ["Si", 0.0055, 0.7549, 0.3526], ["Si", 0.2499, 0.5027, 0.3521], ["Si", 0.5008, 0.2501, 0.3537], ["Si", 0.7499, 0.0005, 0.3513], ["Si", 0.4994, 0.7511, 0.3539], ["Si", 0.751, 0.4998, 0.3539], ["Si", 0.125, 0.125, 0.3086], ["Si", 0.375, 0.375, 0.3086], ["Si", 0.125, 0.625, 0.3086], ["Si", 0.375, 0.875, 0.3086], ["Si", 0.625, 0.125, 0.3086], ["Si", 0.875, 0.375, 0.3086], ["Si", 0.625, 0.625, 0.3086], ["Si", 0.875, 0.875, 0.3086], ["Si", 0.0, 0.0, 0.2645], ["Si", 0.25, 0.25, 0.2645], ["Si", 0.0, 0.5, 0.2645], ["Si", 0.25, 0.75, 0.2645], ["Si", 0.5, 0.0, 0.2645], ["Si", 0.75, 0.25, 0.2645], ["Si", 0.5, 0.5, 0.2645], ["Si", 0.75, 0.75, 0.2645], ["Si", 0.125, 0.375, 0.2204], ["Si", 0.375, 0.125, 0.2204], ["Si", 0.125, 0.875, 0.2204], ["Si", 0.375, 0.625, 0.2204], ["Si", 0.625, 0.375, 0.2204], ["Si", 0.875, 0.125, 0.2204], ["Si", 0.625, 0.875, 0.2204], ["Si", 0.875, 0.625, 0.2204], ["Si", 0.0, 0.25, 0.1763], ["Si", 0.25, 0.0, 0.1763], ["Si", 0.0, 0.75, 0.1763], ["Si", 0.25, 0.5, 0.1763], ["Si", 0.5, 0.25, 0.1763], ["Si", 0.75, 0.0, 0.1763], ["Si", 0.5, 0.75, 0.1763], ["Si", 0.75, 0.5, 0.1763], ["Si", 0.125, 0.125, 0.1322], ["Si", 0.375, 0.375, 0.1322], ["Si", 0.125, 0.625, 0.1322], ["Si", 0.375, 0.875, 0.1322], ["Si", 0.625, 0.125, 0.1322], ["Si", 0.875, 0.375, 0.1322], ["Si", 0.625, 0.625, 0.1322], ["Si", 0.875, 0.875, 0.1322], ["Si", 0.0033, 0.9978, 0.0877], ["Si", 0.2568, 0.2403, 0.0876], ["Si", 0.0037, 0.4989, 0.088], ["Si", 0.2519, 0.7446, 0.0863], ["Si", 0.5025, 0.0001, 0.0858], ["Si", 0.7468, 0.2508, 0.0872], ["Si", 0.4984, 0.5061, 0.0864], ["Si", 0.7476, 0.7488, 0.0872], ["Si", 0.1293, 0.3652, 0.0462], ["Si", 0.384, 0.1245, 0.0381], ["Si", 0.1297, 0.8724, 0.0426], ["Si", 0.3745, 0.6242, 0.0376], ["Si", 0.6264, 0.385, 0.0426], ["Si", 0.8713, 0.1173, 0.0448], ["Si", 0.6208, 0.8683, 0.0406], ["Si", 0.8798, 0.6275, 0.0441], ["Si", 0.9798, 0.2624, 0.0039], ["Si", 0.2663, 0.9789, 0.9965], ["Si", 0.9864, 0.7655, 0.9987], ["Si", 0.268, 0.4627, 0.9994], ["Si", 0.4952, 0.2787, 0.9952], ["Si", 0.7687, 0.973, 0.999], ["Si", 0.4779, 0.7732, 0.991], ["Si", 0.7777, 0.4869, 0.9991], ["O", 0.3933, 0.652, 0.8032], ["Y", 0.3685, 0.4434, 0.6418], ["O", 0.0102, 0.219, 0.954], ["O", 0.6827, 0.7131, 0.8555], ["O", 0.0194, 0.4049, 0.8874], ["Y", 0.2013, 0.7679, 0.808], ["O", 0.5202, 0.3183, 0.6641], ["Y", 0.8481, 0.34, 0.9145], ["O", 0.6611, 0.7169, 0.5648], ["O", 0.7755, 0.4149, 0.696], ["Y", 0.7981, 0.5804, 0.5323], ["O", 0.7771, 0.3986, 0.8492], ["O", 0.4796, 0.9244, 0.8736], ["O", 0.2853, 0.5945, 0.6763], ["Y", 0.5795, 0.3577, 0.7311], ["Y", 0.1503, 0.087, 0.6373], ["Y", 0.6481, 0.5339, 0.8193], ["O", 0.5143, 0.5149, 0.8716], ["O", 0.2226, 0.0683, 0.5713], ["Y", 0.2396, 0.262, 0.7171], ["O", 0.3429, 0.1752, 0.8824], ["O", 0.4842, 0.0359, 0.7521], ["Y", 0.6907, 0.4353, 0.6295], ["Y", 0.3299, 0.448, 0.8077], ["O", 0.739, 0.9965, 0.8108], ["O", 0.2042, 0.2432, 0.485], ["Y", 0.8258, 0.7014, 0.9105], ["Y", 0.323, 0.9509, 0.7194], ["Y", 0.4732, 0.7136, 0.8772], ["O", 0.4608, 0.225, 0.5668], ["Y", 0.9946, 0.9147, 0.5499], ["O", 0.1852, 0.4868, 0.9575], ["Y", 0.6594, 0.8896, 0.5303], ["O", 0.5265, 0.9581, 0.5798], ["Y", 0.9219, 0.6971, 0.6237], ["O", 0.7963, 0.826, 0.7431], ["O", 0.9805, 0.6898, 0.6951], ["O", 0.6217, 0.1262, 0.459], ["O", 0.7375, 0.6877, 0.6542], ["O", 0.5235, 0.5497, 0.4845], ["O", 0.8365, 0.593, 0.7879], ["O", 0.2567, 0.7541, 0.8798], ["O", 0.3984, 0.7487, 0.585], ["O", 0.7916, 0.2642, 0.4865], ["O", 0.9537, 0.9085, 0.6197], ["O", 0.3728, 0.3636, 0.9798], ["Y", 0.4293, 0.1238, 0.812], ["Y", 0.9641, 0.4702, 0.8206], ["Y", 0.8171, 0.0605, 0.629], ["O", 0.7312, 0.0254, 0.9525], ["Y", 0.9989, 0.2627, 0.4968], ["O", 0.2629, 0.2376, 0.7878], ["Y", 0.2887, 0.9752, 0.8893], ["O", 0.8837, 0.8745, 0.9833], ["Y", 0.3438, 0.9134, 0.5453], ["O", 0.14, 0.5519, 0.7915], ["O", 0.7123, 0.208, 0.7481], ["O", 0.0177, 0.0488, 0.4875], ["O", 0.6989, 0.2217, 0.6075], ["O", 0.2246, 0.2986, 0.6293], ["O", 0.4855, 0.9495, 0.4882], ["O", 0.4321, 0.8066, 0.6825], ["Y", 0.174, 0.2748, 0.9065], ["Y", 0.5745, 0.7915, 0.6301], ["O", 0.8532, 0.8881, 0.8856], ["O", 0.3115, 0.4837, 0.5641], ["Y", 0.2686, 0.274, 0.5559], ["O", 0.9525, 0.4721, 0.485], ["O", 0.3708, 0.8785, 0.978], ["O", 0.0279, 0.8883, 0.789], ["O", 0.5699, 0.261, 0.9505], ["Y", 0.1522, 0.6334, 0.5451], ["O", 0.5374, 0.7281, 0.9463], ["Y", 0.1272, 0.5738, 0.7197], ["O", 0.6558, 0.4411, 0.5539], ["Y", 0.9043, 0.2501, 0.7166], ["O", 0.9705, 0.201, 0.6424], ["O", 0.7659, 0.5264, 0.9481], ["O", 0.8355, 0.1578, 0.8855], ["Y", 0.8444, 0.8128, 0.8136], ["O", 0.3595, 0.4311, 0.7298], ["O", 0.8667, 0.049, 0.7024], ["Y", 0.6857, 0.0006, 0.7355], ["O", 0.8764, 0.8823, 0.4534], ["O", 0.7274, 0.7259, 0.4834], ["O", 0.2781, 0.765, 0.4933], ["O", 0.9514, 0.7146, 0.5465], ["O", 0.1217, 0.0921, 0.7273], ["O", 0.967, 0.6502, 0.8635], ["Y", 0.4865, 0.3234, 0.8898], ["O", 0.5261, 0.5541, 0.6249], ["Y", 0.1344, 0.595, 0.9026], ["Y", 0.7642, 0.2059, 0.8183], ["O", 0.641, 0.9904, 0.66], ["O", 0.8052, 0.0047, 0.5539], ["O", 0.3344, 0.1094, 0.6732], ["O", 0.9546, 0.2602, 0.7886], ["O", 0.0607, 0.3156, 0.5566], ["O", 0.589, 0.1713, 0.8559], ["O", 0.016, 0.7054, 0.9515], ["O", 0.5998, 0.5617, 0.7452], ["Y", 0.7836, 0.6292, 0.7201], ["O", 0.8679, 0.505, 0.5993], ["O", 0.0734, 0.3836, 0.7017], ["O", 0.1255, 0.62, 0.4596], ["O", 0.2701, 0.4244, 0.874], ["O", 0.8733, 0.3673, 0.9912], ["O", 0.236, 0.7622, 0.74], ["Y", 0.5076, 0.1287, 0.6311], ["O", 0.1938, 0.0237, 0.9532], ["O", 0.5146, 0.3497, 0.8015], ["O", 0.3808, 0.3742, 0.4526], ["O", 0.1003, 0.0936, 0.8739], ["O", 0.1697, 0.8187, 0.5694], ["O", 0.1701, 0.9075, 0.6692], ["Y", 0.0326, 0.388, 0.6222], ["Y", 0.9573, 0.0322, 0.919], ["Y", 0.1044, 0.0974, 0.8008], ["O", 0.1071, 0.5977, 0.6137], ["Y", 0.9969, 0.8984, 0.7162], ["O", 0.2709, 0.9721, 0.8128], ["Y", 0.4177, 0.6488, 0.7306], ["Y", 0.4911, 0.5814, 0.5541], ["Y", 0.6657, 0.0001, 0.8832], ["Y", 0.644, 0.2473, 0.5421], ["Y", 0.2515, 0.7535, 0.6359]]}, "structure_after_r2scan": {"lattice_angstrom": [[10.88, 0.0, 0.0], [0.0, 10.88, 0.0], [0.0, 0.0, 30.851]], "sites_fractional": [["Si", 0.9799, 0.9891, 0.4419], ["Si", 0.271, 0.2811, 0.4408], ["Si", 0.0152, 0.5272, 0.4418], ["Si", 0.2325, 0.7269, 0.4455], ["Si", 0.5188, 0.0205, 0.4433], ["Si", 0.7284, 0.2263, 0.4409], ["Si", 0.4798, 0.4867, 0.442], ["Si", 0.7778, 0.777, 0.4386], ["Si", 0.1239, 0.3818, 0.3974], ["Si", 0.3739, 0.1276, 0.3999], ["Si", 0.1281, 0.8765, 0.4015], ["Si", 0.3724, 0.6262, 0.3982], ["Si", 0.6246, 0.3769, 0.3994], ["Si", 0.8731, 0.1255, 0.3962], ["Si", 0.6268, 0.8809, 0.3977], ["Si", 0.8786, 0.6309, 0.3959], ["Si", 0.0007, 0.2524, 0.3533], ["Si", 0.2509, 0.0003, 0.3548], ["Si", 0.0056, 0.755, 0.3529], ["Si", 0.2504, 0.5036, 0.3522], ["Si", 0.5009, 0.2506, 0.3538], ["Si", 0.7497, 0.0003, 0.3516], ["Si", 0.5001, 0.7516, 0.3542], ["Si", 0.7508, 0.4999, 0.3539], ["Si", 0.125, 0.125, 0.3086], ["Si", 0.375, 0.375, 0.3086], ["Si", 0.125, 0.625, 0.3086], ["Si", 0.375, 0.875, 0.3086], ["Si", 0.625, 0.125, 0.3086], ["Si", 0.875, 0.375, 0.3086], ["Si", 0.625, 0.625, 0.3086], ["Si", 0.875, 0.875, 0.3086], ["Si", 0.0, 0.0, 0.2645], ["Si", 0.25, 0.25, 0.2645], ["Si", 0.0, 0.5, 0.2645], ["Si", 0.25, 0.75, 0.2645], ["Si", 0.5, 0.0, 0.2645], ["Si", 0.75, 0.25, 0.2645], ["Si", 0.5, 0.5, 0.2645], ["Si", 0.75, 0.75, 0.2645], ["Si", 0.125, 0.375, 0.2204], ["Si", 0.375, 0.125, 0.2204], ["Si", 0.125, 0.875, 0.2204], ["Si", 0.375, 0.625, 0.2204], ["Si", 0.625, 0.375, 0.2204], ["Si", 0.875, 0.125, 0.2204], ["Si", 0.625, 0.875, 0.2204], ["Si", 0.875, 0.625, 0.2204], ["Si", 0.0, 0.25, 0.1763], ["Si", 0.25, 0.0, 0.1763], ["Si", 0.0, 0.75, 0.1763], ["Si", 0.25, 0.5, 0.1763], ["Si", 0.5, 0.25, 0.1763], ["Si", 0.75, 0.0, 0.1763], ["Si", 0.5, 0.75, 0.1763], ["Si", 0.75, 0.5, 0.1763], ["Si", 0.125, 0.125, 0.1322], ["Si", 0.375, 0.375, 0.1322], ["Si", 0.125, 0.625, 0.1322], ["Si", 0.375, 0.875, 0.1322], ["Si", 0.625, 0.125, 0.1322], ["Si", 0.875, 0.375, 0.1322], ["Si", 0.625, 0.625, 0.1322], ["Si", 0.875, 0.875, 0.1322], ["Si", 0.0028, 0.9974, 0.0882], ["Si", 0.2557, 0.2413, 0.0879], ["Si", 0.0027, 0.4988, 0.0885], ["Si", 0.2523, 0.7444, 0.0868], ["Si", 0.5014, 0.0002, 0.0862], ["Si", 0.7473, 0.2507, 0.0874], ["Si", 0.4987, 0.5051, 0.0866], ["Si", 0.7475, 0.7487, 0.0876], ["Si", 0.1267, 0.3657, 0.0468], ["Si", 0.381, 0.124, 0.0388], ["Si", 0.1275, 0.8704, 0.0436], ["Si", 0.374, 0.624, 0.0381], ["Si", 0.6253, 0.3825, 0.0428], ["Si", 0.8712, 0.117, 0.0451], ["Si", 0.6204, 0.8688, 0.0415], ["Si", 0.8784, 0.6265, 0.0447], ["Si", 0.9791, 0.2617, 0.0043], ["Si", 0.2632, 0.9772, 0.9983], ["Si", 0.9842, 0.7642, 0.9995], ["Si", 0.2643, 0.4646, 0.0007], ["Si", 0.4907, 0.2771, 0.9963], ["Si", 0.7681, 0.9733, 0.0001], ["Si", 0.4775, 0.7738, 0.9924], ["Si", 0.7768, 0.4852, 0.0], ["O", 0.3928, 0.6471, 0.8041], ["Y", 0.362, 0.4431, 0.641], ["O", 0.0103, 0.2188, 0.9543], ["O", 0.6788, 0.7163, 0.8556], ["O", 0.021, 0.4048, 0.8866], ["Y", 0.1972, 0.765, 0.8087], ["O", 0.5107, 0.3157, 0.6653], ["Y", 0.8487, 0.342, 0.914], ["O", 0.6528, 0.7143, 0.5649], ["O", 0.7694, 0.4135, 0.6956], ["Y", 0.7896, 0.578, 0.532], ["O", 0.7755, 0.3996, 0.8496], ["O", 0.474, 0.9267, 0.8722], ["O", 0.2785, 0.5927, 0.676], ["Y", 0.578, 0.358, 0.7311], ["Y", 0.1412, 0.0845, 0.6381], ["Y", 0.6426, 0.5343, 0.8194], ["O", 0.5211, 0.5175, 0.8754], ["O", 0.227, 0.0689, 0.5744], ["Y", 0.2359, 0.2597, 0.7167], ["O", 0.34, 0.1681, 0.8836], ["O", 0.4803, 0.0247, 0.7537], ["Y", 0.6836, 0.4255, 0.6287], ["Y", 0.3253, 0.4436, 0.8065], ["O", 0.7371, 0.9978, 0.8117], ["O", 0.2025, 0.2456, 0.486], ["Y", 0.8197, 0.7007, 0.9107], ["Y", 0.3197, 0.9461, 0.7192], ["Y", 0.4708, 0.7122, 0.8773], ["O", 0.456, 0.229, 0.5681], ["Y", 0.9828, 0.9121, 0.5485], ["O", 0.1849, 0.4891, 0.9579], ["Y", 0.6505, 0.8867, 0.5296], ["O", 0.5196, 0.9557, 0.5801], ["Y", 0.9147, 0.6985, 0.6234], ["O", 0.79, 0.8253, 0.7441], ["O", 0.9763, 0.6885, 0.6951], ["O", 0.6204, 0.1287, 0.4601], ["O", 0.7342, 0.7041, 0.6554], ["O", 0.5266, 0.5513, 0.4851], ["O", 0.8311, 0.5928, 0.7876], ["O", 0.2531, 0.751, 0.8804], ["O", 0.3896, 0.7462, 0.5854], ["O", 0.7895, 0.2679, 0.4871], ["O", 0.9508, 0.9128, 0.6188], ["O", 0.3692, 0.3644, 0.9834], ["Y", 0.4249, 0.1073, 0.8145], ["Y", 0.9587, 0.4695, 0.8202], ["Y", 0.8092, 0.0595, 0.6293], ["O", 0.7307, 0.0241, 0.9533], ["Y", 0.9967, 0.2652, 0.4971], ["O", 0.2637, 0.2298, 0.7877], ["Y", 0.2818, 0.9707, 0.8907], ["O", 0.8828, 0.8747, 0.9851], ["Y", 0.3371, 0.9121, 0.5453], ["O", 0.1364, 0.551, 0.793], ["O", 0.7078, 0.2077, 0.7484], ["O", 0.0162, 0.0505, 0.4886], ["O", 0.691, 0.2191, 0.6075], ["O", 0.2168, 0.297, 0.6312], ["O", 0.4803, 0.9555, 0.4888], ["O", 0.4248, 0.8046, 0.6822], ["Y", 0.1738, 0.2709, 0.9059], ["Y", 0.5673, 0.7932, 0.6297], ["O", 0.8494, 0.8877, 0.8864], ["O", 0.3053, 0.4819, 0.5656], ["Y", 0.2631, 0.2718, 0.557], ["O", 0.9541, 0.4757, 0.4867], ["O", 0.3693, 0.8781, 0.9803], ["O", 0.024, 0.887, 0.7888], ["O", 0.5594, 0.2576, 0.9507], ["Y", 0.144, 0.6329, 0.5444], ["O", 0.5359, 0.7322, 0.9469], ["Y", 0.123, 0.5728, 0.7205], ["O", 0.6497, 0.4368, 0.5541], ["Y", 0.9023, 0.2469, 0.7168], ["O", 0.9617, 0.2017, 0.643], ["O", 0.7655, 0.5258, 0.949], ["O", 0.8314, 0.1592, 0.8862], ["Y", 0.8392, 0.8121, 0.814], ["O", 0.3511, 0.4325, 0.7311], ["O", 0.8599, 0.0468, 0.7024], ["Y", 0.6805, 0.9995, 0.7357], ["O", 0.879, 0.882, 0.4558], ["O", 0.7268, 0.7273, 0.4842], ["O", 0.2786, 0.7629, 0.4938], ["O", 0.9428, 0.7128, 0.5474], ["O", 0.1097, 0.0971, 0.7271], ["O", 0.9602, 0.6483, 0.8642], ["Y", 0.4829, 0.3241, 0.8887], ["O", 0.5229, 0.5517, 0.6256], ["Y", 0.1287, 0.5944, 0.9032], ["Y", 0.7597, 0.2061, 0.8184], ["O", 0.6323, 0.9931, 0.6609], ["O", 0.7939, 0.0013, 0.5543], ["O", 0.3275, 0.1062, 0.6744], ["O", 0.9508, 0.2583, 0.7896], ["O", 0.0556, 0.3147, 0.5577], ["O", 0.5848, 0.1699, 0.8557], ["O", 0.0128, 0.7053, 0.952], ["O", 0.5958, 0.5623, 0.7446], ["Y", 0.7779, 0.6293, 0.7194], ["O", 0.8592, 0.506, 0.6008], ["O", 0.0683, 0.3835, 0.7028], ["O", 0.1245, 0.6219, 0.4603], ["O", 0.2784, 0.4158, 0.8743], ["O", 0.8719, 0.3658, 0.9918], ["O", 0.2347, 0.758, 0.7412], ["Y", 0.4985, 0.1273, 0.6309], ["O", 0.19, 0.0194, 0.9547], ["O", 0.5167, 0.3592, 0.8026], ["O", 0.38, 0.3771, 0.4555], ["O", 0.0969, 0.0911, 0.8744], ["O", 0.1605, 0.8193, 0.5685], ["O", 0.1631, 0.9052, 0.6706], ["Y", 0.0261, 0.3888, 0.6231], ["Y", 0.9524, 0.0325, 0.9195], ["Y", 0.1003, 0.0958, 0.8008], ["O", 0.1001, 0.5982, 0.6132], ["Y", 0.9887, 0.8967, 0.7165], ["O", 0.2641, 0.9673, 0.8142], ["Y", 0.4136, 0.6463, 0.7302], ["Y", 0.4849, 0.5796, 0.5545], ["Y", 0.6624, 0.0004, 0.8838], ["Y", 0.6377, 0.2431, 0.5417], ["Y", 0.242, 0.7516, 0.6353]]}, "definitions": "The barrier for holes is the channel's valence edge less the insulator's, and that for electrons is the insulator's conduction edge less the channel's. By our own rule, the glass's valence edge passes over one filled level for every 20 anions, which in oxides usually puts it 0.2 to 0.7 eV under the highest, and with nitrogen can put it further. Its conduction edge passes over up to as many empty levels that are spread over fewer than ten atoms.", "run_times": ["r²SCAN and HSE06 on the channel's crystal in our DFT code (8 atoms): 26 s on 16 vCPUs (Intel Xeon).", "melt, quench and vibrations of the glass with PET-MAD, 6 runs (100 atoms): 794 to 1,457 s each on 4 vCPUs (AMD EPYC, Intel Xeon).", "r²SCAN relaxation of the glass in our DFT code, 6 runs (100 atoms): 71 to 793 s each on 16 vCPUs (AMD EPYC, Intel Xeon).", "levels of the glass in our DFT code, once with HSE06 and twice with dielectric-dependent PBE0, 6 runs (100 atoms): 268 to 374 s each on 16 vCPUs (AMD EPYC, Intel Xeon).", "melt and quench of the insulator on the channel with PET-MAD, 10 runs (214 atoms): 526 to 1,783 s each on 16 vCPUs (AMD EPYC, Intel Xeon).", "r²SCAN relaxation of the stack in our DFT code, 10 runs (214 atoms): 92 to 303 s each on 16 vCPUs (AMD EPYC, Intel Xeon)."]}